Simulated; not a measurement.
{"material": "amorphous C₆₄H₂₆B₁₀ at 2.076 g/cm³", "family": "covalent amorphous films", "design": {"base": "C", "second": "H", "second_percent": 26, "third": "B", "third_percent": 10, "fourth": null, "fourth_percent": 0, "packing": 75}, "nominal_atomic_percent": {"B": 10.0, "C": 64.0, "H": 26.0}, "method": "One cell of this glass, which learned potentials quenched from the melt and DFT then relaxed. One cell's values scatter about the glass's. Springs hindered gas molecules from forming while it was hot, and where there is Si they also hinder any O from bonding to C or H. The density is an input. So fast a quench leaves far more dangling bonds than a real film has, and the composition may really crystallise or unmix. VASP then calculated the cells in r²SCAN+rVV10 at one k-point, without spin. A learned potential proposes how the ions follow a strain or a field, and directions in which it slides are pinned. That can leave one cell's modulus a fifth too high. The moduli are Voigt's averages, an upper bound. Neighbours are counted within 0.4 Å of the sum of their covalent radii but not across four-membered rings, and their means are over the atoms other than hydrogen. The mean bond length averages each kind of bond's median, and leaves out bonds to hydrogen. The formation energy is from the elements' crystals and molecules, with no correction. The electrons' responses are plain r²SCAN's. The spectrum is of independent electrons on a finer mesh, with the empty bands raised by HSE06's shift. The index is at 633 nm, from ε∞ in a finite field, with that spectrum's dispersion.", "check_against_measurements": {"summary": "Against measurements on deposited films, at their measured densities, this method's mean error, and its root-mean-square error in a change, were: Young's modulus 15% high and 31% (9 cases, and 4 with no value); index 31% high and 76% (10 cases, and 7 with no value); dielectric constant κ 4% low and 23% (13 cases, and 1 with no value). Over amorphous materials of all sorts, they were 1% high and 2% for 50 bond lengths, and 1% high and 13% for 53 coordination numbers. The index did no better than predicting no change. No formation energy or thermal conductivity was compared.", "properties": {"Young's modulus": {"bar": "missed, with an error in a change of 31%, against a bar of 22% and 143% for predicting no change", "least_change_taken_as_resolved": "37%"}, "dielectric constant κ": {"bar": "missed, with an error in a change of 23%, against a bar of 15% and 40% for predicting no change", "least_change_taken_as_resolved": "27%"}, "mean bond length": {"bar": "missed, with an error in a change of 2.7% among films, against a bar of 2% and 22% for predicting no change", "least_change_taken_as_resolved": "4%"}, "mean coordination number": {"bar": "missed, with an error in a change of 13% (15% among films), against a bar of 10% and 69% for predicting no change", "least_change_taken_as_resolved": "17%"}}, "failed": {"refractive index": "an error in a change of 76%, against a bar of 3.5% and 18% for predicting no change"}}, "atoms_in_the_cell": {"B": 12, "C": 78, "H": 32}, "density_g_per_cm3": 2.076, "youngs_modulus_gpa": 190.44, "mean_coordination": 3.289, "mean_bond_length_angstrom": 1.482, "formation_energy_ev_per_atom": 0.287, "pressure_gpa": 5.534, "bulk_modulus_gpa": 132.925, "shear_modulus_gpa": 75.498, "failures": [], "structure_from_the_learned_potential": {"cubic_cell_side_angstrom": 9.579, "positions_angstrom": {"B": [[6.383, 8.245, 2.387], [8.932, 5.499, 7.812], [8.247, 3.636, 5.18], [3.406, 1.525, 1.599], [2.507, 4.479, 1.453], [7.239, 2.475, 1.373], [0.709, 6.527, 1.547], [4.765, 4.971, 5.974], [7.142, 1.832, 8.328], [3.293, 7.085, 4.444], [2.596, 4.351, 5.249], [2.97, 2.017, 7.563]], "C": [[7.745, 7.581, 2.393], [8.04, 6.515, 5.142], [0.713, 4.816, 7.728], [7.208, 9.03, 0.126], [8.832, 8.402, 2.456], [5.376, 7.384, 6.746], [2.224, 5.83, 4.612], [1.941, 1.92, 1.531], [0.471, 8.009, 1.877], [0.987, 1.216, 6.439], [2.789, 8.514, 1.627], [0.053, 3.347, 1.186], [8.305, 2.087, 5.514], [1.442, 2.343, 7.277], [1.088, 0.832, 1.801], [8.684, 0.195, 3.064], [2.522, 3.081, 4.279], [2.489, 9.159, 7.829], [6.145, 8.891, 0.986], [8.81, 4.482, 0.779], [3.494, 4.239, 6.512], [5.331, 4.876, 8.851], [8.781, 2.319, 1.684], [7.047, 0.109, 8.488], [7.511, 1.463, 6.654], [5.403, 1.364, 3.283], [1.715, 0.051, 6.604], [2.007, 6.876, 7.316], [5.3, 2.687, 6.534], [1.898, 5.532, 7.745], [3.152, 4.852, 7.927], [3.408, 0.156, 4.248], [3.026, 7.712, 7.696], [2.149, 6.034, 1.419], [5.814, 3.882, 5.968], [3.872, 9.556, 1.738], [4.835, 6.97, 4.153], [3.061, 7.111, 1.524], [9.137, 4.47, 4.205], [4.551, 9.545, 3.241], [4.385, 7.129, 7.992], [9.496, 0.292, 4.371], [3.956, 3.939, 1.986], [7.786, 6.402, 1.643], [7.596, 4.152, 0.103], [6.094, 1.577, 6.967], [4.661, 0.421, 8.916], [8.989, 5.748, 1.346], [5.436, 6.37, 5.547], [1.458, 3.262, 1.321], [5.835, 2.045, 1.953], [3.869, 3.567, 3.51], [3.238, 1.644, 4.35], [5.442, 8.352, 3.609], [1.481, 8.986, 1.776], [4.884, 9.422, 0.607], [1.603, 8.613, 5.607], [9.343, 1.142, 2.131], [6.875, 5.832, 5.312], [9.554, 1.276, 5.38], [9.271, 5.805, 4.86], [0.608, 3.399, 7.476], [3.288, 0.757, 8.475], [7.308, 2.785, 9.431], [2.862, 8.567, 4.756], [0.701, 8.8, 4.531], [6.573, 6.039, 1.031], [0.927, 6.269, 5.213], [4.344, 5.657, 8.34], [8.651, 6.961, 8.268], [6.987, 4.393, 5.503], [4.512, 2.624, 1.365], [6.509, 5.101, 0.056], [3.963, 2.86, 6.832], [8.078, 0.583, 7.621], [4.333, 2.204, 3.79], [1.077, 7.336, 6.251], [5.788, 0.656, 8.076]], "H": [[0.629, 7.946, 3.898], [6.077, 8.709, 4.434], [9.125, 0.429, 7.807], [6.365, 7.399, 7.195], [4.873, 7.66, 8.8], [1.682, 8.983, 8.561], [9.496, 7.487, 8.711], [5.171, 8.392, 6.385], [8.244, 7.59, 7.482], [7.63, 0.425, 3.21], [5.169, 3.825, 8.658], [8.504, 4.569, 3.319], [7.855, 6.953, 8.995], [8.062, 7.597, 5.215], [6.198, 1.234, 4.019], [5.694, 6.633, 1.223], [8.208, 8.742, 0.387], [1.996, 5.589, 3.567], [4.654, 2.76, 0.296], [9.15, 3.17, 7.274], [0.105, 7.622, 6.61], [4.392, 4.36, 4.072], [7.707, 1.855, 4.607], [4.718, 4.712, 1.914], [8.007, 4.842, 7.492], [5.095, 6.195, 3.432], [0.502, 4.072, 3.894], [2.707, 0.964, 9.377], [4.114, 6.879, 1.485], [6.015, 1.192, 1.288], [3.033, 4.004, 8.612], [1.686, 3.006, 3.6]]}}, "structure_relaxed_by_dft": {"cubic_cell_side_angstrom": 9.579, "positions_angstrom": {"B": [[6.365, 8.251, 2.39], [8.921, 5.49, 7.839], [8.254, 3.618, 5.189], [3.407, 1.518, 1.526], [2.513, 4.488, 1.44], [7.252, 2.487, 1.417], [0.718, 6.544, 1.588], [4.767, 4.957, 5.977], [7.94, 1.857, 8.586], [3.266, 7.078, 4.463], [2.604, 4.341, 5.252], [2.959, 2.019, 7.581]], "C": [[7.734, 7.617, 2.428], [8.019, 6.515, 5.156], [0.718, 4.815, 7.744], [7.196, 9.055, 0.104], [8.818, 8.428, 2.478], [5.353, 7.382, 6.724], [2.22, 5.816, 4.64], [1.946, 1.92, 1.499], [0.468, 8.027, 1.904], [0.986, 1.226, 6.445], [2.784, 8.52, 1.578], [0.072, 3.377, 1.232], [8.267, 2.068, 5.497], [1.441, 2.336, 7.282], [1.1, 0.849, 1.818], [8.683, 0.221, 3.088], [2.532, 3.106, 4.265], [2.476, 9.169, 7.806], [6.129, 8.887, 0.974], [8.822, 4.516, 0.843], [3.487, 4.23, 6.52], [5.359, 4.892, 8.885], [8.799, 2.359, 1.764], [7.001, 0.129, 8.484], [7.428, 1.428, 6.591], [5.399, 1.364, 3.267], [1.693, 0.044, 6.6], [1.998, 6.877, 7.328], [5.277, 2.623, 6.488], [1.91, 5.532, 7.76], [3.181, 4.856, 7.921], [3.4, 0.162, 4.23], [3.016, 7.713, 7.702], [2.148, 6.042, 1.384], [5.795, 3.845, 5.925], [3.864, 9.563, 1.694], [4.8, 6.952, 4.153], [3.069, 7.127, 1.429], [9.135, 4.465, 4.241], [4.525, 9.554, 3.208], [4.398, 7.138, 7.993], [9.498, 0.293, 4.373], [3.953, 3.939, 1.983], [7.786, 6.415, 1.706], [7.633, 4.2, 0.157], [6.046, 1.466, 6.852], [4.654, 0.406, 8.87], [9.0, 5.774, 1.424], [5.414, 6.357, 5.534], [1.47, 3.279, 1.313], [5.84, 2.065, 1.949], [3.874, 3.584, 3.508], [3.236, 1.659, 4.321], [5.404, 8.336, 3.595], [1.478, 8.996, 1.781], [4.885, 9.415, 0.586], [1.582, 8.611, 5.619], [9.362, 1.184, 2.192], [6.855, 5.819, 5.3], [9.526, 1.255, 5.398], [9.261, 5.822, 4.864], [0.614, 3.411, 7.488], [3.269, 0.759, 8.457], [7.408, 2.805, 9.447], [2.858, 8.566, 4.743], [0.725, 8.804, 4.524], [6.581, 6.051, 1.1], [0.915, 6.274, 5.223], [4.372, 5.667, 8.361], [8.614, 6.935, 8.3], [6.965, 4.38, 5.483], [4.508, 2.626, 1.346], [6.531, 5.113, 0.11], [3.967, 2.851, 6.852], [8.083, 0.644, 7.647], [4.346, 2.211, 3.793], [1.054, 7.338, 6.264], [5.758, 0.612, 8.022]], "H": [[0.622, 7.941, 3.897], [6.037, 8.705, 4.422], [9.01, 0.099, 7.566], [6.349, 7.432, 7.165], [4.897, 7.675, 8.791], [1.658, 8.998, 8.537], [9.46, 7.482, 8.729], [5.134, 8.383, 6.338], [8.173, 7.526, 7.497], [7.636, 0.479, 3.237], [5.198, 3.832, 8.712], [8.464, 4.546, 3.369], [7.826, 6.901, 9.043], [8.032, 7.599, 5.252], [6.185, 1.206, 4.01], [5.685, 6.617, 1.31], [8.202, 8.781, 0.38], [2.0, 5.598, 3.581], [4.656, 2.765, 0.274], [9.146, 3.187, 7.289], [0.073, 7.624, 6.619], [4.423, 4.372, 4.036], [7.712, 1.857, 4.56], [4.715, 4.718, 1.905], [8.003, 4.826, 7.478], [4.996, 6.166, 3.416], [0.496, 4.082, 3.889], [2.697, 0.956, 9.372], [4.124, 6.905, 1.317], [6.043, 1.224, 1.263], [3.055, 4.026, 8.628], [1.712, 3.054, 3.56]]}}, "run_times": ["melt and quenches on learned NEPs in LAMMPS, and an anneal on PET-MAD-S 1.6, 6 runs (122 to 123 atoms): 4,081 to 8,553 s each on 4 vCPUs (AMD EPYC, Intel Xeon).", "r²SCAN+rVV10 relaxation in VASP, 6 runs (122 to 123 atoms): 299 to 812 s each on 16 vCPUs (AMD EPYC, Intel Xeon).", "a step, with no result, 4 runs: 35 to 68 s each on 16 vCPUs (AMD EPYC, Intel Xeon).", "r²SCAN+rVV10 elastic constants in VASP, 6 runs (122 to 123 atoms): 442 to 987 s each on 16 vCPUs (AMD EPYC, Intel Xeon).", "HSE06 levels in VASP, 4 runs (122 to 123 atoms): 49 to 76 s each on 16 vCPUs (AMD EPYC, Intel Xeon).", "r²SCAN optical spectrum in VASP, 4 runs (122 to 123 atoms): 230 to 422 s each on 16 vCPUs (AMD EPYC, Intel Xeon)."]}